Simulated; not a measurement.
{"formula": "HoMnO3", "space_group": "Pnma", "property": "electric field gradients and quadrupole couplings", "method": {"name": "r²SCAN+U (U = 1.7 eV on Mn)", "program": "our DFT code", "known_error": "In our tests on 74 crystals, none a known magnet or with a U, 83 quadrupole couplings lay typically 10% from the measured ones, but small ones can be far off, and in four salts with nearly degenerate d orbitals Fe's Mössbauer splittings were mostly 1.6 to 3 times too large."}, "notes": ["The gradients are for atoms at rest. Vzz is the tensor's principal value of largest size. A coupling is the size of eQVzz/h, for the isotope's tabulated quadrupole moment Q (Stone, IAEA, INDC(NDS)-0833, 2021). A site's number counts its element's sites in the structure's order.", "The gradients are those of the magnetic state, whose order, uneven filling of the orbitals or slight distortion can give a site a gradient or an asymmetry that the structure's symmetry forbids. Where it makes a site's atoms differ, the largest is given. An NQR line leaves out the hyperfine field of that order, which would split it.", "Any hyperfine field from the 4f moments of Ho is left out.", "The remaining notes are on the crystal's structure and ground state.", "A real form can lie above another if it is made at high pressure or temperature. DFT can also misrank two forms, as r²SCAN puts rutile above anatase, and hcp Co above bcc.", "Ho is calculated as trivalent, with its 4f electrons held in the core, so their moment and levels are left out. Its PAW file is pslibrary's, regenerated with an added f projector that was set by agreement with VASP.", "In our tests on oxides, the gap in r²SCAN with a U missed measured ones by 0.5 eV on average, and was about as often too wide as too narrow.", "r²SCAN+U can choose the wrong magnetic order, or give one to a crystal that really has none."], "caution": "The crystal's structure or ground state is in some doubt; see the notes after the results.", "values": {"sites": {"Ho": {"Vzz_1e21_V_per_m2": null}, "Mn": {"Vzz_1e21_V_per_m2": -1.02, "asymmetry": 0.48, "Vzz_axis": "at 56° to its shortest bond (to O)", "isotope": "55Mn", "quadrupole_coupling_size_MHz": 8.14, "highest_NQR_line_MHz": 2.34}, "O1": {"Vzz_1e21_V_per_m2": 5.46, "asymmetry": 0.4, "isotope": "17O", "quadrupole_coupling_size_MHz": 3.38, "highest_NQR_line_MHz": 0.985}, "O2": {"Vzz_1e21_V_per_m2": 5.5, "asymmetry": 0.43, "isotope": "17O", "quadrupole_coupling_size_MHz": 3.41, "highest_NQR_line_MHz": 0.988}}}, "structure": {"cell": {"a": 5.815, "b": 7.357, "c": 5.244}, "sites": [["Ho", "4c", 0.0848, 0.25, 0.4811], ["Mn", "4a", 0, 0, 0], ["O", "4c", 0.4588, 0.25, 0.6182], ["O", "8d", 0.1725, 0.5558, 0.7001]], "relaxed_in": "r²SCAN+U (U = 1.7 eV on Mn)", "starting_structure": "a calculated one from the Materials Project"}, "ground_state": {"method": "r²SCAN+U", "program": "our DFT code", "energy_above_hull_meV_per_atom": 13, "magnetic_order_without_4f_moments": "ferromagnetic"}, "notes_on_the_results": {"notes": ["In 10²¹ V/m², Vzz comes out as −14.7 (asymmetry 0.09) at Ho. That isn't given as a value, since the 4f electrons are frozen as a round shell, which leaves out their own gradient.", "By Löwdin's projections, Mn's d orbitals hold 5.06 electrons, and dxy + dx²−y² − (dxz + dyz)/2 − dz² is −0.11, with z along the axis of Vzz. These counts move charge from anions to cations, so they compare only between sites with like neighbours, and to about 0.03 electron. A positive imbalance makes Vzz more positive, but uneven p orbitals, which aren't counted, often outweigh it.", "The remaining notes are on the crystal's structure and ground state.", "The crystal lies 13 meV per atom above another structure of this formula, a measured one (COD 4002323) in space group P6_3cm.", "The gap depends on the magnetic order: on the k-points of the final runs in r²SCAN+U, an order with opposed spins at +4.0 meV per Mn has a gap about 0.8 eV wider than the given order's.", "The electrons with a U may settle in several states, and this is the lowest that a search found in this cell."]}, "run_times": {"this_property": ["Our DFT code, r²SCAN+U single point with electric field gradients (20 atoms, 192 k-points, spin-polarised): 23 s on 16 vCPUs (AMD EPYC).", "Our DFT code, r²SCAN+U single point (20 atoms, 192 k-points, spin-polarised): 31 s on 16 vCPUs (AMD EPYC).", "Together these used 14 vCPU-minutes."]}}